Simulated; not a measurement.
{"formula": "Rb3Dy3TeS8", "space_group": "R-3m", "property": "electric field gradients and quadrupole couplings", "method": {"name": "r²SCAN+rVV10", "program": "our DFT code", "known_error": "In our tests on 74 crystals, 83 quadrupole couplings of various elements lay typically 10% from the measured ones, and within 25% four times in five, though small ones can be far off."}, "notes": ["The gradients are for atoms at rest. Vzz is the tensor's principal value of largest size. A coupling is the size of eQVzz/h, for the isotope's tabulated quadrupole moment Q (Stone, IAEA, INDC(NDS)-0833, 2021). A site's number counts its element's sites in the structure's order.", "Spin–orbit coupling is left out, which can move the gradients at and beside Te. In our tests it moved some heavy elements' by next to nothing, and Bi's in Bi₂Se₃ by over half.", "Any hyperfine field from the 4f moments of Dy is left out.", "The remaining notes are on the crystal's structure and ground state.", "Dy is calculated as trivalent, with its 4f electrons held in the core, so their moment and levels are left out. Its PAW file is pslibrary's, regenerated with an added f projector that was set by agreement with VASP.", "The gap in r²SCAN+rVV10 is usually too narrow, but the 4f levels that are left out, above all Pr's and Tb's, can really lie inside a wide gap, and make the real one narrower still.", "The ground state's values with spin–orbit coupling are our DFT code's without it, plus the changes that VASP finds in r²SCAN, since our DFT code can't add it with our PAW files that hold 4f electrons in the core."], "values": {"sites": {"Rb": {"Vzz_1e21_V_per_m2": -6.8, "asymmetry": 0.35, "Vzz_axis": "along c", "isotope": "87Rb", "quadrupole_coupling_size_MHz": 21.9, "highest_NQR_line_MHz": 11.2}, "Dy": {"Vzz_1e21_V_per_m2": null}, "Te": {"Vzz_1e21_V_per_m2": -4.91, "asymmetry": 0.0}, "S1": {"Vzz_1e21_V_per_m2": 0.42, "asymmetry": 0.0, "isotope": "33S", "quadrupole_coupling_size_MHz": 0.702, "highest_NQR_line_MHz": 0.351}, "S2": {"Vzz_1e21_V_per_m2": 11.3, "asymmetry": 0.01, "isotope": "33S", "quadrupole_coupling_size_MHz": 19.0, "highest_NQR_line_MHz": 9.5}}}, "structure": {"cell": {"a": 7.967, "c": 23.177}, "sites": [["Rb", "9d", 0.5, 0, 0.5], ["Dy", "9e", 0.5, 0, 0], ["Te", "3a", 0, 0, 0], ["S", "6c", 0, 0, 0.2694], ["S", "18h", 0.163, 0.837, 0.0632]], "relaxed_in": "r²SCAN+rVV10", "starting_structure": "a calculated one from the Alexandria database"}, "ground_state": {"method": "r²SCAN+rVV10", "program": "our DFT code", "energy_above_hull_meV_per_atom": 14, "magnetic_order_without_4f_moments": "none"}, "notes_on_the_results": {"notes": ["In 10²¹ V/m², Vzz comes out as +6.27 (asymmetry 0.05) at Dy. That isn't given as a value, since the 4f electrons are frozen as a round shell, which leaves out their own gradient."]}, "run_times": {"this_property": ["Our DFT code, r²SCAN+rVV10 single point with electric field gradients (15 atoms, 108 k-points): 50 s on 4 vCPUs (Intel Xeon)."]}}